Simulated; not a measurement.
{"subject": "ZnO with P on 2.78% of the Zn sites (1.2×10²¹ cm⁻³)", "series": ["Dopants on 2.78% of the Zn sites of ZnO (1.2×10²¹ cm⁻³)", "P on Zn in ZnO"], "host": {"name": "ZnO", "space_group": "P6_3mc", "conventional_vectors_ang": {"a": [3.235, 0.0, 0.0], "b": [-1.618, 2.802, 0.0], "c": [0.0, 0.0, 5.212]}, "about": "Its lattice was relaxed beforehand in our DFT code, with r²SCAN.", "conduction_edge_at": "Γ", "valence_edge_at": "Γ"}, "cell": {"about": "One neutral dopant in a periodic cell with the undoped lattice, so the dopants form an ordered array, all of them substitutional, with no pairs, clusters or compensating defects. It doesn't show whether so much can be dissolved, or how much of it would be active in a real sample. In particular, one neutral dopant can't form a negative DX centre by taking another's electron.", "formula": "Zn35O36P", "nearest_dopants_apart_ang": 9.7, "vectors_ang": [[9.706, 0.0, 0.0], [4.853, 8.406, 0.0], [0.0, 0.0, 10.423]]}, "structure": {"method": "r²SCAN in VASP 6.6.1 (our patched build), on a k-mesh of 3×3×3, through Γ, with our own optimiser. PBEsol first relaxed 6 starts with no symmetry in a cell of 72 atoms: the dopant on its site, with its neighbours moved out or in, with a bond broken in either of two ways, and shaken. r²SCAN then relaxed the lowest few there, each with the symmetry that it nearly had, and the best once more with no symmetry and a bond stretched. That search was repeated in a cell of 32 atoms, where free electrons cost more, and its best form, if new, was tried too. A form with less symmetry is taken only if it's lower by about 0.03 eV. In r²SCAN, a dopant whose valence differs from the replaced atom's began with a moment, and unless one is given lost it, or was lower without it. A hybrid's own relaxation, which wasn't run, might trap a carrier that this leaves free.", "known_error": "The search can miss a lower form for a dopant with two or more spare electrons. ", "site": "Zn site, beside 4 O", "point_group": "m", "keeps_the_site's_symmetry": false, "dopant's_move_ang": 0.09, "bonds_ang": ["O 1.651", "O 1.651", "O 1.662", "O 2.984"], "the_replaced_atom's_bonds_ang": ["O 1.971", "O 1.971", "O 1.971", "O 1.978"], "atoms_near_the_dopant_ang": ["P 0.000 0.000 0.000", "O 0.134 1.566 -0.506", "O 1.423 -0.667 -0.506", "O 0.198 0.114 1.647", "O -2.410 -1.392 -1.078", "Zn -1.584 -0.915 2.459", "Zn 1.634 -2.808 -0.055", "Zn -1.614 2.819 -0.055", "Zn 1.739 2.756 0.020", "Zn 3.256 0.128 0.020", "O -0.007 -0.004 -3.266", "Zn 0.089 1.991 2.594", "Zn 1.769 -0.918 2.594", "Zn 0.060 1.864 -2.697", "Zn 1.644 -0.880 -2.697", "Zn -1.680 -2.843 -0.130", "Zn -3.302 -0.034 -0.130", "Zn -1.650 -0.953 -2.743", "O -1.536 -2.761 1.849", "O -3.159 0.051 1.849", "O 1.695 -2.734 1.895", "O -1.521 2.835 1.895", "O 0.021 -3.674 -0.707", "O -3.171 1.856 -0.707", "O 1.722 2.830 1.967", "O 3.312 0.077 1.967", "O 3.323 1.918 -0.711"], "other_forms": [{"energy_over_it_eV": 0.15, "site": "Zn site, beside 4 O", "point_group": "3m", "keeps_the_site's_symmetry": true, "dopant's_move_ang": 0.01, "bonds_ang": ["O 1.567", "O 1.567", "O 1.567", "O 1.568"]}, {"energy_over_it_eV": 1.07, "site": "Zn site, beside 4 O", "point_group": "3m", "keeps_the_site's_symmetry": true, "dopant's_move_ang": 0.3, "bonds_ang": ["O 1.655", "O 1.858", "O 1.858", "O 1.858"]}], "notes": ["Another site or form lies close, and the other methods might prefer it."]}, "lattice_strain": {"method": "r²SCAN in VASP 6.6.1 (our patched build): the doped cell's stress, less the undoped cell's and corrected for the plane waves' cutoff and the forces left on its atoms, over the host's stiffness. This is the strain that would free the cell, to first order, averaged over the dopant's orientations. It includes the free carriers' own effect. The bands below are at the undoped lattice, and the gap's further change is the undoped host's under this strain, in r²SCAN.", "known_error": "Against measured lattices, for 17 dopants in Si, Ge, diamond, GaAs, GaSb and two oxides, the median error in the strain over the dopants' density was 0.25 Å³, or 9%, with every sign right, which passed our check. In those oxides, Nb's in SrTiO₃ was 1% too large, and Sn's in In₂O₃ 37% too small. It has no layered host.", "mean_linear_strain_percent": 0.194, "by_axis_percent": {"across c": 0.258, "along c": 0.065}, "linear_strain_over_the_dopants'_density_ang3": 1.65, "gap's_further_change_eV": -0.006}, "bands": {"method": "Each method is a self-consistent run in VASP 6.6.1 (our patched build) on the structure above, with a Gaussian smearing of 0.08 eV and no spin–orbit coupling. Our own script unfolds its orbitals by projecting them on the host's Bloch states. A doped cell's band edge is where most of the weight of the host's edge state has gone, so the dopant's own states may lie in the gap beyond it. Where the dopant splits degenerate states, an edge or valley is the mean of those that fold onto one k-point of the cell. Changes are from the same cell with no dopant, and an edge's own shift is against the mean potential at the cores of the host's atoms beyond the dopant's neighbours. A share on an atom is that of the weight within all the atoms' spheres. Carriers count as free where over half of their orbital (or 35%, if that gives a whole number of them) lies on the host's few states nearest the edge, or nearly all on its nearest dozen, and the edge itself holds some. Two filled orbitals that share one such state evenly count as one. The plane waves reach 430 eV, with the PAW files O_GW, P_GW and Zn_GW. The undoped host's Fermi surface for that many carriers comes from fine k-meshes of its primitive cell, in the same method, at 0 K, and gives the rigid bands' values. The unfolded band's shift and slope at one pair of k-points then give the values with the dopant, and those with the same carriers in a uniform background in its place. Those points lie away from the array's Bragg planes, on HSE06's surface for the nearest of 0.5, 1, 2 or 3 carriers in the cell. An ordered array also slows an orbital just by mixing in the host's states that it folds nearby, as a random alloy wouldn't. So the slope is divided by that which the same mixture of up to 14 of the nearest would have in the rigid bands. The Fermi level and the edges keep the array's repulsion between those states, except among nearly level ones, whose mean is taken. The optical mass is ne²/ε₀ωp², with ωp unscreened, so a measured plasma edge lies lower by about √ε∞. It has no enhancement by phonons. None of these functionals has the carriers' dynamical screening, which narrows a real doped crystal's gap, and only the hybrid has part of their exchange. The absorption edge is the lowest vertical transition that the carriers don't block, whether or not it's allowed, with no excitons or band tails. The band that holds no carriers is taken to shift as its edge does. The array folds host states near the conduction edge onto each other, and the dopant's self-consistent potential mixes them. The scattering potential is the root-mean-square matrix element between those that first become nearly level, about 1.05 eV from the edge and 0.60 Å⁻¹ apart, times the cell's volume. Where a second band is nearly level at the same wavevector, the mean includes the element with it too, which may be zero by symmetry. In the Born approximation the rate of scattering between them goes as its square. It isn't a mobility, and says nothing of scattering between other states. It's left out where the dopant mixes them strongly with further levels. Levels are from the doped cell's valence edge, and their ranges are over the k-points that were run. The dopant's own are the states with over a quarter of their weight on it, within the energies that were looked at.", "known_error": "The masses missed our check against measured plasma energies: for 10 pairs of host and dopant, HSE06's median error was 32%, and the meta-GGAs' 19 to 34%. In HSE06, Mo in In₂O₃ got no mass, and counts as a miss. P in Ge was within 1%, Sn in In₂O₃ about 10% too light, C in GaAs 45% too heavy, and Nb in SrTiO₃ 65% too light. Two labs' masses for Al in ZnO themselves differ by a factor of 1.8. The rise of the absorption edge, or of the Fermi level over the valence edge, missed our check: for 10 donors in oxides and GaN, HSE06's was always above the measured one, by a median of 0.24 eV, or 82%, and the meta-GGAs' by 0.23 to 0.29 eV. It had the right order in 39 of the 41 pairs of one lab's samples that differ by over 0.05 eV. The gap's narrowing by carriers missed our check: for Si in β-Ga₂O₃ and Zn in GaAs, HSE06 gave only about 12% of that inferred from measurements, and the meta-GGAs about 5%. Which of a dopant's carriers are bound, and its own levels, weren't checked against measurements, and one dopant in a cell can't be a mixture of charge states. Mo on 6.25% of In₂O₃'s In sites has no free electrons here in HSE06, though measured Mo-doped films have 2 to 5×10²⁰ cm⁻³. In our tests on F in ZnO and Al in Si, a cutoff of 620 eV with finer grids moved the meta-GGAs' change of gap, Fermi level and mass by at most 1%. For Al in 54 atoms of Si, a finer k-mesh moved HSE06's by 3%, 1% and under 1%. The array's shape matters. For 147 dopants in two shapes of cell, scaled to one concentration, r²SCAN's change of gap differed by a median of 0.012 eV (28% of it), and for one in ten by over 0.04 eV, or more than its own size. Between two shapes of cell, for 120 donors and acceptors in r²SCAN, the dopant's effect on the Fermi level differed by a median of 0.006 eV (2% of its depth), and for one in ten by over 0.04 eV (9%). Its effect on the mass differed by under 4% of the mass for nine in ten.", "HSE06, a screened hybrid": {"k_mesh": "2×2×2, shifted off Γ", "spin": "It was run without spin.", "outcome": "Each dopant gives 1 free electron to the host's conduction band, or 1.2×10²¹ cm⁻³.", "undoped_gap_eV": 2.514, "gap_change_eV": 0.098, "conduction_edge": {"shift_eV": 0.109, "weight_kept_percent": 82, "on_the_dopant_percent": 6.6, "split_between": [{"shift_eV": -1.949, "weight_percent": 12}, {"shift_eV": 0.109, "weight_percent": 82}]}, "valence_edge": {"shift_eV": 0.01, "weight_kept_percent": 67, "on_the_dopant_percent": 0.1, "split_between": [{"shift_eV": -0.221, "weight_percent": 8}, {"shift_eV": -0.037, "weight_percent": 35}, {"shift_eV": 0.065, "weight_percent": 30}]}, "free_electrons": {"with_the_dopant": {"fermi_level_above_the_conduction_edge_eV": 1.012, "fermi_level_above_the_valence_edge_eV": 3.624, "absorption_edge's_rise_eV": 1.25, "optical_mass_in_electron_masses": 0.474, "unscreened_plasma_energy_eV": 1.85}, "undoped_in_a_uniform_background": {"gap_change_eV": -0.136, "fermi_level_above_the_conduction_edge_eV": 1.214, "absorption_edge's_rise_eV": 1.219, "optical_mass_in_electron_masses": 0.437, "unscreened_plasma_energy_eV": 1.93}, "undoped_with_rigid_bands": {"fermi_level_above_the_conduction_edge_eV": 1.175, "absorption_edge's_rise_eV": 1.316, "optical_mass_in_electron_masses": 0.447, "optical_mass_by_axis": {"across c": 0.453, "along c": 0.435}, "unscreened_plasma_energy_eV": 1.9, "states_at_the_fermi_level_per_eV_cm3": 1.9e+21}}, "band_at_the_fermi_surface": {"slope_over_the_undoped_band's": 0.94, "with_only_the_seven_nearest_put_down_to_the_array": 0.94, "with_the_array's_own_slowing": 0.91, "weight_kept_percent": 89, "on_the_dopant_percent": 2.1, "mostly_in_its_shell": "p", "on_the_replaced_atom_when_undoped_percent": 1.3}, "scattering_potential_for_electrons_eV_ang3": 160.0, "impurity_bands_in_the_gap": [{"mean_eV": 0.74, "range_eV": [0.55, 0.84], "filled_percent": 100, "on_the_dopant_percent": 24, "on_its_neighbours_percent": 56, "can_hold_electrons": 2}], "energies_looked_at_eV": [-1.2, 6.1]}, "r²SCAN, a meta-GGA": {"k_mesh": "4×4×4, shifted off Γ", "spin": "It was run without spin.", "outcome": "Each dopant gives 1 free electron to the host's conduction band, or 1.2×10²¹ cm⁻³.", "undoped_gap_eV": 1.232, "gap_change_eV": 0.29, "conduction_edge": {"shift_eV": 0.291, "weight_kept_percent": 71, "on_the_dopant_percent": 10.0, "split_between": [{"shift_eV": -0.966, "weight_percent": 21}, {"shift_eV": 0.291, "weight_percent": 71}]}, "valence_edge": {"shift_eV": 0.001, "weight_kept_percent": 70, "on_the_dopant_percent": 0.1, "split_between": [{"shift_eV": -0.042, "weight_percent": 34}, {"shift_eV": 0.044, "weight_percent": 35}]}, "free_electrons": {"with_the_dopant": {"fermi_level_above_the_conduction_edge_eV": 0.95, "fermi_level_above_the_valence_edge_eV": 2.473, "absorption_edge's_rise_eV": 1.374, "optical_mass_in_electron_masses": 0.513, "unscreened_plasma_energy_eV": 1.78}, "undoped_in_a_uniform_background": {"gap_change_eV": -0.025, "fermi_level_above_the_conduction_edge_eV": 1.222, "absorption_edge's_rise_eV": 1.332, "optical_mass_in_electron_masses": 0.469, "unscreened_plasma_energy_eV": 1.86}, "undoped_with_rigid_bands": {"fermi_level_above_the_conduction_edge_eV": 1.216, "absorption_edge's_rise_eV": 1.35, "optical_mass_in_electron_masses": 0.47, "optical_mass_by_axis": {"across c": 0.477, "along c": 0.457}, "unscreened_plasma_energy_eV": 1.86, "states_at_the_fermi_level_per_eV_cm3": 2e+21}, "rigid_bands'_change_with_spin_orbit_coupling": {"fermi_level's_depth_eV": 0.001, "optical_mass_percent": 0}}, "band_at_the_fermi_surface": {"slope_over_the_undoped_band's": 0.92, "with_only_the_seven_nearest_put_down_to_the_array": 0.91, "with_the_array's_own_slowing": 0.88, "weight_kept_percent": 88, "on_the_dopant_percent": 2.3, "mostly_in_its_shell": "p", "on_the_replaced_atom_when_undoped_percent": 1.2}, "scattering_potential_for_electrons_eV_ang3": 140.0, "impurity_bands_in_the_gap": [{"mean_eV": 0.5, "range_eV": [0.26, 0.58], "filled_percent": 100, "on_the_dopant_percent": 20, "on_its_neighbours_percent": 55, "can_hold_electrons": 2}], "energies_looked_at_eV": [-1.1, 5.0]}, "TASK, a meta-GGA made for band gaps": {"k_mesh": "4×4×4, shifted off Γ", "spin": "It was run without spin.", "outcome": "Each dopant gives 1 free electron to the host's conduction band, or 1.2×10²¹ cm⁻³.", "undoped_gap_eV": 2.069, "gap_change_eV": 0.154, "conduction_edge": {"shift_eV": 0.169, "weight_kept_percent": 82, "on_the_dopant_percent": 6.2, "split_between": [{"shift_eV": -1.689, "weight_percent": 11}, {"shift_eV": 0.169, "weight_percent": 82}]}, "valence_edge": {"shift_eV": 0.016, "weight_kept_percent": 68, "on_the_dopant_percent": 0.1, "split_between": [{"shift_eV": -0.032, "weight_percent": 35}, {"shift_eV": 0.069, "weight_percent": 32}]}, "free_electrons": {"with_the_dopant": {"fermi_level_above_the_conduction_edge_eV": 0.96, "fermi_level_above_the_valence_edge_eV": 3.182, "absorption_edge's_rise_eV": 1.251, "optical_mass_in_electron_masses": 0.497, "unscreened_plasma_energy_eV": 1.81}, "undoped_in_a_uniform_background": {"gap_change_eV": -0.068, "fermi_level_above_the_conduction_edge_eV": 1.15, "absorption_edge's_rise_eV": 1.22, "optical_mass_in_electron_masses": 0.458, "unscreened_plasma_energy_eV": 1.88}, "undoped_with_rigid_bands": {"fermi_level_above_the_conduction_edge_eV": 1.139, "absorption_edge's_rise_eV": 1.277, "optical_mass_in_electron_masses": 0.46, "optical_mass_by_axis": {"across c": 0.467, "along c": 0.446}, "unscreened_plasma_energy_eV": 1.88, "states_at_the_fermi_level_per_eV_cm3": 2e+21}}, "band_at_the_fermi_surface": {"slope_over_the_undoped_band's": 0.92, "with_only_the_seven_nearest_put_down_to_the_array": 0.92, "with_the_array's_own_slowing": 0.89, "weight_kept_percent": 89, "on_the_dopant_percent": 2.0, "mostly_in_its_shell": "p", "on_the_replaced_atom_when_undoped_percent": 1.2}, "scattering_potential_for_electrons_eV_ang3": 140.0, "impurity_bands_in_the_gap": [{"mean_eV": 0.53, "range_eV": [0.36, 0.61], "filled_percent": 100, "on_the_dopant_percent": 20, "on_its_neighbours_percent": 57, "can_hold_electrons": 2}], "energies_looked_at_eV": [-1.2, 5.7]}, "LAK, a meta-GGA made for gaps and bonding": {"k_mesh": "4×4×4, shifted off Γ", "spin": "It was run without spin.", "outcome": "Each dopant gives 1 free electron to the host's conduction band, or 1.2×10²¹ cm⁻³.", "undoped_gap_eV": 1.465, "gap_change_eV": 0.247, "conduction_edge": {"shift_eV": 0.254, "weight_kept_percent": 76, "on_the_dopant_percent": 8.6, "split_between": [{"shift_eV": -1.165, "weight_percent": 16}, {"shift_eV": 0.254, "weight_percent": 76}]}, "valence_edge": {"shift_eV": 0.007, "weight_kept_percent": 69, "on_the_dopant_percent": 0.0, "split_between": [{"shift_eV": -0.037, "weight_percent": 35}, {"shift_eV": 0.054, "weight_percent": 33}]}, "free_electrons": {"with_the_dopant": {"fermi_level_above_the_conduction_edge_eV": 0.953, "fermi_level_above_the_valence_edge_eV": 2.665, "absorption_edge's_rise_eV": 1.334, "optical_mass_in_electron_masses": 0.511, "unscreened_plasma_energy_eV": 1.78}, "undoped_in_a_uniform_background": {"gap_change_eV": -0.009, "fermi_level_above_the_conduction_edge_eV": 1.185, "absorption_edge's_rise_eV": 1.309, "optical_mass_in_electron_masses": 0.469, "unscreened_plasma_energy_eV": 1.86}, "undoped_with_rigid_bands": {"fermi_level_above_the_conduction_edge_eV": 1.181, "absorption_edge's_rise_eV": 1.315, "optical_mass_in_electron_masses": 0.469, "optical_mass_by_axis": {"across c": 0.475, "along c": 0.458}, "unscreened_plasma_energy_eV": 1.86, "states_at_the_fermi_level_per_eV_cm3": 2e+21}}, "band_at_the_fermi_surface": {"slope_over_the_undoped_band's": 0.92, "with_only_the_seven_nearest_put_down_to_the_array": 0.91, "with_the_array's_own_slowing": 0.88, "weight_kept_percent": 88, "on_the_dopant_percent": 2.3, "mostly_in_its_shell": "p", "on_the_replaced_atom_when_undoped_percent": 1.2}, "scattering_potential_for_electrons_eV_ang3": 140.0, "impurity_bands_in_the_gap": [{"mean_eV": 0.49, "range_eV": [0.29, 0.57], "filled_percent": 100, "on_the_dopant_percent": 19, "on_its_neighbours_percent": 57, "can_hold_electrons": 2}], "energies_looked_at_eV": [-1.1, 5.2]}, "agreement": "The methods agree on the number of free carriers. At the undoped lattice the gap widens in HSE06, r²SCAN, TASK and LAK. Against the rigid bands', the optical mass changes by no more than 8% in HSE06, and rises in r²SCAN, TASK and LAK. That difference may be due to the correction for the array, rather than to the functionals."}, "run_times": ["PBEsol relaxation of a doped cell in VASP, 12 runs (32 to 72 atoms): 141 to 1,815 s each on 8 vCPUs (AMD EPYC, Intel Xeon).", "r²SCAN relaxation of a doped cell in VASP, 5 runs (32 to 72 atoms): 964 to 9,157 s each on 32 vCPUs (AMD EPYC).", "r²SCAN relaxation of a doped cell in VASP, 5 runs (32 atoms): 1,312 to 2,827 s each on 16 vCPUs (AMD EPYC, Intel Xeon).", "r²SCAN bands of the doped cell in VASP (72 atoms): 1,051 s on 32 vCPUs (Intel Xeon).", "r²SCAN stress of the doped cell in VASP (72 atoms): 1,421 s on 32 vCPUs (AMD EPYC).", "r²SCAN stress of the undoped cell in VASP (72 atoms): 1,327 s on 16 vCPUs (AMD EPYC).", "r²SCAN bands of the undoped cell in VASP (72 atoms): 397 s on 32 vCPUs (AMD EPYC).", "r²SCAN bands of the undoped cell with carriers in a uniform background in VASP (72 atoms): 631 s on 32 vCPUs (AMD EPYC).", "TASK bands of the doped cell in VASP (72 atoms): 1,528 s on 32 vCPUs (Intel Xeon).", "TASK bands of the undoped cell in VASP (72 atoms): 701 s on 32 vCPUs (AMD EPYC).", "TASK bands of the undoped cell with carriers in a uniform background in VASP (72 atoms): 795 s on 32 vCPUs (AMD EPYC).", "LAK bands of the doped cell in VASP (72 atoms): 1,183 s on 32 vCPUs (Intel Xeon).", "LAK bands of the undoped cell in VASP (72 atoms): 556 s on 32 vCPUs (AMD EPYC).", "LAK bands of the undoped cell with carriers in a uniform background in VASP (72 atoms): 616 s on 32 vCPUs (AMD EPYC).", "HSE06 bands of the doped cell in VASP (72 atoms): 3,942 s on 32 vCPUs (Intel Xeon).", "HSE06 bands of the undoped cell in VASP (72 atoms): 3,887 s on 32 vCPUs (Intel Xeon).", "HSE06 bands of the undoped cell with carriers in a uniform background in VASP (72 atoms): 5,022 s on 32 vCPUs (AMD EPYC)."]}